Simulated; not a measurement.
{"series": "on AlN(10-10), with one NH₂ on each top Al and one H on each top N: first AlMe₂(OiPr) monomer binds at N–H and loses Me as CH₄; and in this step the radical H takes a hydrogen from the grafted group's L", "what_changes": "which ligand L reacts", "about": "These values are gathered from the members' own records, and the series may have further members that aren't given here. A pair of members is compared in the methods that have both. The methods disagree on it if two put it in opposite orders, each by more than any stated margin, and it's otherwise too close to tell if one is within that margin. Signs are counted likewise. A percentage is null where the mean size is within the margin. Agreement between methods doesn't show that they're right.", "quantities": [{"quantity": "the largest rise on the whole way from the reactants to the products, any desorption included, in eV", "methods_and_checks": ["Plane-wave PAW DFT on slabs in the DFT code, with no zero-point terms. A learned potential proposed the structures, r²SCAN+rVV10 converged them, and any other method is a single point on those. This sort of step hasn't been checked against measurements. Where 17 of our saddles' energies from the gas were set against experiments, mostly for small molecules on silicon and metals, r²SCAN+rVV10 was off by 0.38 eV on average (70% of their mean size), and too low in 16. On the same structures the error was 0.30 eV (55%) in rev-vdW-DF2, 0.28 eV (51%) in RPBE. RPBE has no dispersion term, so can put a state that dispersion binds, as it does a large adsorbed molecule, far too high. The methods' agreement is therefore also counted without it."], "members": [{"member": "Me", "note": "Its radical was aimed by rule, with no wider search.", "r²SCAN+rVV10": 0.32, "HSE06-D3(BJ)": 0.35, "rev-vdW-DF2": 0.32, "RPBE": 0.23, "ωB97M-V": 0.38}, {"member": "OiPr", "note": "No saddle was found. Its radical was aimed by rule, with no wider search.", "r²SCAN+rVV10": 0.07, "HSE06-D3(BJ)": 0.08, "rev-vdW-DF2": 0.07, "RPBE": 0.0, "ωB97M-V": 0.08}], "agreement": {"margin": 0.03, "all methods but RPBE": {"on_each_member's_sign": {"agree": 2, "disagree": 0}, "on_each_pair's_order": {"agree": 1, "disagree": 0}}, "all methods": {"on_each_member's_sign": {"agree": 1, "disagree": 0, "too_close_to_tell": 1}, "on_each_pair's_order": {"agree": 1, "disagree": 0}}, "HSE06-D3(BJ) against r²SCAN+rVV10": {"on_each_member's_sign": {"agree": 2, "disagree": 0}, "on_each_pair's_order": {"agree": 1, "disagree": 0}, "mean_difference": 0.02, "mean_absolute_difference_as_percent_of_the_mean_size": 10.3, "mean_absolute_difference_in_changes_between_members_as_percent_of_their_mean_size": 8.0}, "rev-vdW-DF2 against r²SCAN+rVV10": {"on_each_member's_sign": {"agree": 2, "disagree": 0}, "on_each_pair's_order": {"agree": 1, "disagree": 0}, "mean_difference": 0.0, "mean_absolute_difference_as_percent_of_the_mean_size": 0.0, "mean_absolute_difference_in_changes_between_members_as_percent_of_their_mean_size": 0.0}, "ωB97M-V against r²SCAN+rVV10": {"on_each_member's_sign": {"agree": 2, "disagree": 0}, "on_each_pair's_order": {"agree": 1, "disagree": 0}, "mean_difference": 0.035, "mean_absolute_difference_as_percent_of_the_mean_size": 17.9, "mean_absolute_difference_in_changes_between_members_as_percent_of_their_mean_size": 20.0}, "RPBE against r²SCAN+rVV10": {"on_each_member's_sign": {"agree": 1, "disagree": 0, "too_close_to_tell": 1}, "on_each_pair's_order": {"agree": 1, "disagree": 0}, "mean_difference": -0.08, "mean_absolute_difference_as_percent_of_the_mean_size": 41.0, "mean_absolute_difference_in_changes_between_members_as_percent_of_their_mean_size": 8.0}}}, {"quantity": "the reaction energy, in eV", "methods_and_checks": ["Plane-wave PAW DFT on slabs in the DFT code, with no zero-point terms. A learned potential proposed the structures, r²SCAN+rVV10 converged them, and any other method is a single point on those. This sort of step hasn't been checked against measurements. Where 17 of our saddles' energies from the gas were set against experiments, mostly for small molecules on silicon and metals, r²SCAN+rVV10 was off by 0.38 eV on average (70% of their mean size), and too low in 16. On the same structures the error was 0.30 eV (55%) in rev-vdW-DF2, 0.28 eV (51%) in RPBE. RPBE has no dispersion term, so can put a state that dispersion binds, as it does a large adsorbed molecule, far too high. The methods' agreement is therefore also counted without it."], "members": [{"member": "Me", "note": "Its radical was aimed by rule, with no wider search.", "r²SCAN+rVV10": -0.32, "HSE06-D3(BJ)": -0.14, "rev-vdW-DF2": -0.34, "RPBE": -0.31, "ωB97M-V": -0.15}, {"member": "OiPr", "note": "Its radical was aimed by rule, with no wider search.", "r²SCAN+rVV10": -0.65, "HSE06-D3(BJ)": -0.48, "rev-vdW-DF2": -0.7, "RPBE": -0.68, "ωB97M-V": -0.45}], "agreement": {"margin": 0.03, "all methods but RPBE": {"on_each_member's_sign": {"agree": 2, "disagree": 0}, "on_each_pair's_order": {"agree": 1, "disagree": 0}}, "all methods": {"on_each_member's_sign": {"agree": 2, "disagree": 0}, "on_each_pair's_order": {"agree": 1, "disagree": 0}}, "HSE06-D3(BJ) against r²SCAN+rVV10": {"on_each_member's_sign": {"agree": 2, "disagree": 0}, "on_each_pair's_order": {"agree": 1, "disagree": 0}, "mean_difference": 0.175, "mean_absolute_difference_as_percent_of_the_mean_size": 36.1, "mean_absolute_difference_in_changes_between_members_as_percent_of_their_mean_size": 3.0}, "rev-vdW-DF2 against r²SCAN+rVV10": {"on_each_member's_sign": {"agree": 2, "disagree": 0}, "on_each_pair's_order": {"agree": 1, "disagree": 0}, "mean_difference": -0.035, "mean_absolute_difference_as_percent_of_the_mean_size": 7.2, "mean_absolute_difference_in_changes_between_members_as_percent_of_their_mean_size": 9.1}, "ωB97M-V against r²SCAN+rVV10": {"on_each_member's_sign": {"agree": 2, "disagree": 0}, "on_each_pair's_order": {"agree": 1, "disagree": 0}, "mean_difference": 0.185, "mean_absolute_difference_as_percent_of_the_mean_size": 38.1, "mean_absolute_difference_in_changes_between_members_as_percent_of_their_mean_size": 9.1}, "RPBE against r²SCAN+rVV10": {"on_each_member's_sign": {"agree": 2, "disagree": 0}, "on_each_pair's_order": {"agree": 1, "disagree": 0}, "mean_difference": -0.01, "mean_absolute_difference_as_percent_of_the_mean_size": 4.1, "mean_absolute_difference_in_changes_between_members_as_percent_of_their_mean_size": 12.1}}}]}